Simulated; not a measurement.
{"formula": "Ti6NbRh5", "space_group": "Immm", "property": "orbital make-up of the electronic states", "method": {"name": "r²SCAN, with Löwdin's projections of the states", "program": "our DFT code", "known_error": "In our tests on 61 crystals, our DFT code and VASP agreed within 0.05 eV on a centre and 1 point on a share nine times in ten, but another choice of orbitals often changes a share by 10 to 60% of itself, and typically moves a centre by 0.1 eV, or by 0.3 for an early metal's d and 0.7 for a metal's p."}, "notes": ["Our DFT code projects the states on free atoms' orbitals, made orthogonal by Löwdin's method, and our own script averages over energy, so counts and shares are approximate.", "A shell's centre is the mean energy of the middle 80% of its filled states, over all its element's atoms, and its marks are the means around their 10% and 90% points. Its count includes its share of the bonds, so a formally empty shell has one too.", "Energies are from the Fermi level, and states are counted down to −12 eV, or −17 for Ti 3d and Nb 4d. A shell may have gaps between its marks, so its centre is a mean and needn't be a level. Weight in a distant band can pull a mark far out, and the centre too.", "Densities of states are of both spins, and are converged to about 5%, except beside narrow peaks and in dips. Those at the Fermi level are averaged over about 0.1 eV, so beside a steep edge they take in its tail.", "The rest of the states lies in shells that aren't named, such as most elements' outer s, or in no orbital, as between the atoms. Most metals' empty p shells aren't projected on, so their neighbours' counts and shares take in part of that weight."], "structure": {"cell": {"a": 4.338, "b": 6.365, "c": 13.016}, "sites": [["Ti", "4g", 0, 0.249, 0], ["Ti", "8l", 0, 0.2513, 0.3333], ["Nb", "2b", 0, 0.5, 0.5], ["Rh", "2c", 0.5, 0.5, 0], ["Rh", "4i", 0, 0, 0.172], ["Rh", "4j", 0.5, 0, 0.3346]], "relaxed_in": "r²SCAN", "starting_structure": "a calculated one from the Alexandria database"}, "values": {"filled_shells": {"Ti 3d": {"electrons_per_atom": 2.8, "centre_eV": -2.54, "lower_mark_eV": -4.7, "upper_mark_eV": -0.6}, "Nb 4d": {"electrons_per_atom": 4.7, "centre_eV": -1.88, "lower_mark_eV": -4.3, "upper_mark_eV": -0.7}, "Rh 4d": {"electrons_per_atom": 8.3, "centre_eV": -3.59, "lower_mark_eV": -4.9, "upper_mark_eV": -2.0}}, "states_at_the_fermi_level_per_eV_per_atom": 0.59, "mean_states_per_eV_per_atom_in_ranges_from_the_fermi_level": {"−1.5 to 0 eV": 0.69, "−0.3 to 0 eV": 0.47, "0 to 0.3 eV": 0.96, "0 to 1.5 eV": 1.55}, "shares_at_the_fermi_level_percent": {"Ti 3d": 56, "Rh 4d": 29, "Nb 4d": 4, "the rest": 11}, "states_at_the_fermi_level_per_eV_per_atom_of_its_element": {"Ti 3d": 0.66, "Nb 4d": 0.31, "Rh 4d": 0.41}}, "ground_state": {"method": "r²SCAN", "program": "our DFT code", "energy_above_hull_meV_per_atom": 0, "magnetic_order": "none"}, "notes_on_the_results": {"notes": ["Within 1.5 eV of the Fermi level the density of states, per eV and atom and averaged over about 0.1 eV, is highest (1.93) at +1.00 eV. Within 1.5 eV of the Fermi level it is lowest (0.39) at −0.40 eV."]}, "run_times": {"this_property": ["Our DFT code, r²SCAN single point with density of states (12 atoms, 9×9×9 k-mesh, 16×16×16 k-mesh for the density of states): 62 s on 16 vCPUs (AMD EPYC)."]}}